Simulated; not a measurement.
{"material": "amorphous Tm₀.₉La₀.₁O₁.₅ on Ga₂AsSb", "family": "amorphous insulators on silicon, germanium and other cubic channels", "design": {"channel": "Ga2AsSb", "host": "Tm", "guest": "La", "share": 0.1, "nitrogen": 0}, "what": "one periodic stack of amorphous Tm₀.₉La₀.₁O₁.₅ and Ga₂AsSb(001), with two interfaces", "formula": "Ga48La5Tm49As20O93Sb20", "method": "A stack is periodic, with two abrupt interfaces on Ga₂AsSb(001), and has no native oxide, interlayer, hydrogen or fixed charge. Both of the channel's faces end in Ga. The insulator has just enough extra anions to take the electrons of the faces' cut bonds. The channel is an unstrained, ordered cell of eight atoms, and not a random alloy. The insulator was melted and quenched between the faces by the learned potential PET-MAD, with every mass set to 25 u, under restraints that keep the channel whole, its back bonds free of anions, the anions apart and the film unpolarised. Then r²SCAN relaxed it for up to about eight steps at one k-point, with the channel's inner planes held, and lined up the two sides by the potentials at their atoms. The insulator's edges are medians over 6 cells of the glass alone, which PET-MAD quenched and r²SCAN relaxed. They are from PBE0 with 1/ε∞ of exact exchange, in one snapshot of PET-MAD's zero-point and 300 K vibrations. The channel's edges are HSE06's at r²SCAN's lattice, with the valence edge raised as spin–orbit coupling raises r²SCAN's. The code is our DFT code, but for the channel's lattice and spin–orbit shift and the glass's ε∞, which are VASP's.", "check_against_measurements": {"summary": "This method failed its check, against internal photoemission from one group on 12 channels and photoemission from seven groups on silicon. Between channels, a change in the insulator's conduction edge over the channel's valence edge was 0.68 eV off (root mean square), where 0.5 was allowed and predicting no change gives 0.70. A change of insulator was 0.69 eV off for electrons, against 0.64, and 0.87 for holes, against 0.92. Without silica, both were about twice as far off as predicting no change. Against internal photoemission, the conduction edges of insulators other than silica lay 0.5 eV too low on silicon, on average, and 0.5 eV too high on germanium. Barriers for holes were 0.7 eV too high on average, and Al₂O₃'s and HfO₂'s on silicon 0.9 to 2.3 eV too high. Nine of the alloy channels weren't compared, SiGe among them. The channel's gap, which the barrier for electrons subtracts, is unchecked, as are the density, the permittivity and the bonds.", "properties": {}}, "known_limit": "Where our DFT code holds a lanthanide's 4f shell in the core, it uses pslibrary's PAW files with an added f projector. That projector was set by agreement with VASP, so a repeat in VASP isn't wholly independent.", "caveats": ["The potential feels no long-range field, and it sets where the ions near the interface end up, and so the interface's dipole. Melting eight pairs again in r²SCAN moved their mean barriers by up to 0.7 eV, and the standard errors leave that out.", "A stack has a gap if r²SCAN gives it over 0.3 eV at its one k-point. The others are averaged in, and the mean is unsound if they are the majority.", "The learned potential treated Tm as Lu. DFT has Tm with its 4f shell in the core, so the edges leave out any 4f levels.", "By our own rule, a cell is partly crystallised if its cations' strongest Bragg peak is over half a perfect crystal's. Glassy ones have 0.15 to 0.4 of it, and some lie between.", "The hybrid's gaps of these glasses can miss those of real films by about 2 eV either way. Silica's is 9.9 eV against a measured 8.9 (Afanas'ev and Stesmans, 2000)."], "this_stack": {"electron_barrier_ev": 2.428, "hole_barrier_ev": 2.789, "r2scan_gap_at_one_k_point_ev": 1.289}, "mean_of_all_stacks": {"electron_barrier_ev": 2.437, "hole_barrier_ev": 2.782, "percent_with_a_gap": 100.0}, "partly_crystallised": false, "strongest_bragg_peak_of_the_cations": 0.438, "mean_atom_of_the_channel_faces": {"bonds_to_insulator_anions": 1.938, "bonds_to_insulator_cations": 0.0, "bonds_along_the_face": 0.0, "share_with_under_four_bonds": 0.062}, "largest_force_left_ev_angstrom": 0.166, "quench_ps": 13.8, "structure_from_learned_potential": {"lattice_angstrom": [[11.814, 0.0, 0.0], [0.0, 11.814, 0.0], [0.0, 0.0, 32.521]], "sites_fractional": [["Ga", 0.9601, 0.9991, 0.4458], ["Ga", 0.2598, 0.2564, 0.4541], ["Ga", 0.9895, 0.4459, 0.4594], ["Ga", 0.2156, 0.7801, 0.4551], ["Ga", 0.4389, 0.9597, 0.4528], ["Ga", 0.7611, 0.2785, 0.4492], ["Ga", 0.4715, 0.4561, 0.4629], ["Ga", 0.7581, 0.7778, 0.4466], ["As", 0.124, 0.3648, 0.4092], ["Sb", 0.3684, 0.1207, 0.4059], ["As", 0.1093, 0.8886, 0.4054], ["Sb", 0.3599, 0.6223, 0.4188], ["As", 0.6142, 0.3809, 0.4108], ["Sb", 0.8587, 0.1373, 0.3995], ["As", 0.6062, 0.8741, 0.4097], ["Sb", 0.8808, 0.6125, 0.4143], ["Ga", 0.0121, 0.2493, 0.3611], ["Ga", 0.2342, 0.9985, 0.3608], ["Ga", 0.0047, 0.7434, 0.3643], ["Ga", 0.2407, 0.5014, 0.3657], ["Ga", 0.5118, 0.2492, 0.3634], ["Ga", 0.728, 0.994, 0.3621], ["Ga", 0.497, 0.7381, 0.366], ["Ga", 0.7395, 0.5028, 0.3649], ["As", 0.125, 0.125, 0.3179], ["Sb", 0.375, 0.375, 0.3179], ["As", 0.125, 0.625, 0.3179], ["Sb", 0.375, 0.875, 0.3179], ["As", 0.625, 0.125, 0.3179], ["Sb", 0.875, 0.375, 0.3179], ["As", 0.625, 0.625, 0.3179], ["Sb", 0.875, 0.875, 0.3179], ["Ga", 0.0087, 0.0, 0.2724], ["Ga", 0.2413, 0.25, 0.2724], ["Ga", 0.0087, 0.5, 0.2724], ["Ga", 0.2413, 0.75, 0.2724], ["Ga", 0.5087, 0.0, 0.2724], ["Ga", 0.7413, 0.25, 0.2724], ["Ga", 0.5087, 0.5, 0.2724], ["Ga", 0.7413, 0.75, 0.2724], ["As", 0.125, 0.375, 0.227], ["Sb", 0.375, 0.125, 0.227], ["As", 0.125, 0.875, 0.227], ["Sb", 0.375, 0.625, 0.227], ["As", 0.625, 0.375, 0.227], ["Sb", 0.875, 0.125, 0.227], ["As", 0.625, 0.875, 0.227], ["Sb", 0.875, 0.625, 0.227], ["Ga", 0.0087, 0.25, 0.1816], ["Ga", 0.2413, 0.0, 0.1816], ["Ga", 0.0087, 0.75, 0.1816], ["Ga", 0.2413, 0.5, 0.1816], ["Ga", 0.5087, 0.25, 0.1816], ["Ga", 0.7413, 0.0, 0.1816], ["Ga", 0.5087, 0.75, 0.1816], ["Ga", 0.7413, 0.5, 0.1816], ["As", 0.125, 0.125, 0.1362], ["Sb", 0.375, 0.375, 0.1362], ["As", 0.125, 0.625, 0.1362], ["Sb", 0.375, 0.875, 0.1362], ["As", 0.625, 0.125, 0.1362], ["Sb", 0.875, 0.375, 0.1362], ["As", 0.625, 0.625, 0.1362], ["Sb", 0.875, 0.875, 0.1362], ["Ga", 0.0066, 0.0076, 0.0907], ["Ga", 0.2393, 0.2492, 0.0926], ["Ga", 0.0074, 0.5071, 0.0917], ["Ga", 0.2405, 0.7466, 0.0911], ["Ga", 0.5081, 0.0064, 0.0914], ["Ga", 0.7475, 0.2428, 0.0882], ["Ga", 0.5131, 0.5001, 0.0896], ["Ga", 0.7393, 0.7496, 0.0909], ["As", 0.1352, 0.3869, 0.0511], ["Sb", 0.3775, 0.137, 0.0444], ["As", 0.1196, 0.8757, 0.0453], ["Sb", 0.3858, 0.639, 0.0454], ["As", 0.6283, 0.3699, 0.0436], ["Sb", 0.8987, 0.1377, 0.04], ["As", 0.6263, 0.8839, 0.047], ["Sb", 0.8853, 0.6413, 0.0444], ["Ga", 0.0295, 0.3, 0.9958], ["Ga", 0.276, 0.967, 0.0117], ["Ga", 0.9834, 0.7967, 0.9941], ["Ga", 0.2675, 0.4911, 0.0068], ["Ga", 0.4782, 0.2865, 0.9953], ["Ga", 0.7683, 0.9843, 0.0057], ["Ga", 0.4864, 0.796, 0.0004], ["Ga", 0.7809, 0.4772, 0.0084], ["O", 0.6572, 0.9649, 0.6514], ["O", 0.7331, 0.9165, 0.8129], ["O", 0.9032, 0.3906, 0.986], ["O", 0.4485, 0.4465, 0.8856], ["O", 0.3791, 0.4014, 0.9831], ["Tm", 0.8461, 0.2595, 0.8491], ["O", 0.7284, 0.2663, 0.7989], ["O", 0.9069, 0.2401, 0.9114], ["O", 0.714, 0.6767, 0.8758], ["O", 0.3022, 0.3038, 0.5799], ["O", 0.9711, 0.0723, 0.4962], ["Tm", 0.9594, 0.4488, 0.5628], ["O", 0.7499, 0.1197, 0.8676], ["Tm", 0.0212, 0.0679, 0.6905], ["O", 0.8018, 0.3813, 0.7069], ["O", 0.1919, 0.7543, 0.7321], ["Tm", 0.0974, 0.8846, 0.8839], ["O", 0.5542, 0.4783, 0.5106], ["O", 0.2398, 0.7766, 0.574], ["Tm", 0.8386, 0.7632, 0.9141], ["O", 0.2719, 0.2684, 0.6702], ["O", 0.046, 0.3325, 0.6648], ["O", 0.3967, 0.1276, 0.6157], ["Tm", 0.843, 0.0474, 0.9186], ["Tm", 0.3482, 0.0876, 0.8547], ["O", 0.735, 0.593, 0.7705], ["Tm", 0.8137, 0.638, 0.6131], ["O", 0.1044, 0.7592, 0.4948], ["O", 0.2711, 0.0178, 0.8034], ["O", 0.1271, 0.2768, 0.9524], ["O", 0.9985, 0.959, 0.7476], ["O", 0.4849, 0.9515, 0.877], ["Tm", 0.4363, 0.311, 0.6488], ["Tm", 0.9094, 0.8835, 0.8033], ["O", 0.3523, 0.3654, 0.4799], ["La", 0.5758, 0.5833, 0.918], ["Tm", 0.5918, 0.8299, 0.6122], ["Tm", 0.2997, 0.3629, 0.9214], ["O", 0.0686, 0.4807, 0.5081], ["O", 0.2934, 0.5634, 0.5401], ["O", 0.8572, 0.8791, 0.9752], ["Tm", 0.2323, 0.401, 0.5325], ["Tm", 0.5804, 0.0143, 0.7135], ["O", 0.7972, 0.3465, 0.5668], ["O", 0.4693, 0.4128, 0.7001], ["O", 0.9604, 0.7264, 0.7732], ["O", 0.4889, 0.7391, 0.5598], ["O", 0.3414, 0.8544, 0.4783], ["Tm", 0.6077, 0.64, 0.5288], ["La", 0.58, 0.0974, 0.9134], ["O", 0.018, 0.0157, 0.9184], ["Tm", 0.8439, 0.9772, 0.62], ["O", 0.1844, 0.4786, 0.7161], ["Tm", 0.6123, 0.3852, 0.5706], ["Tm", 0.3683, 0.1556, 0.5524], ["Tm", 0.1448, 0.3783, 0.824], ["O", 0.9566, 0.6443, 0.5635], ["O", 0.7163, 0.1785, 0.49], ["O", 0.2054, 0.5209, 0.9572], ["Tm", 0.3927, 0.906, 0.7751], ["O", 0.4836, 0.4882, 0.8019], ["O", 0.2099, 0.4735, 0.8762], ["O", 0.5301, 0.9646, 0.5764], ["O", 0.9929, 0.9011, 0.659], ["O", 0.0119, 0.4843, 0.7976], ["Tm", 0.0285, 0.8032, 0.7147], ["O", 0.2564, 0.9703, 0.894], ["Tm", 0.568, 0.3598, 0.8412], ["Tm", 0.315, 0.0681, 0.6739], ["O", 0.4475, 0.6283, 0.7243], ["Tm", 0.6195, 0.0692, 0.5269], ["Tm", 0.3461, 0.5781, 0.8503], ["Tm", 0.1378, 0.6505, 0.5429], ["Tm", 0.329, 0.7561, 0.6866], ["La", 0.8712, 0.6005, 0.827], ["O", 0.8696, 0.1232, 0.6606], ["O", 0.7399, 0.9037, 0.9009], ["O", 0.7592, 0.0832, 0.5723], ["La", 0.9067, 0.8194, 0.5291], ["O", 0.8796, 0.3463, 0.4808], ["O", 0.9907, 0.6219, 0.6985], ["O", 0.6254, 0.2907, 0.6284], ["O", 0.4563, 0.0291, 0.5037], ["O", 0.9488, 0.5385, 0.894], ["O", 0.2625, 0.9, 0.656], ["Tm", 0.0966, 0.518, 0.6564], ["O", 0.2524, 0.5543, 0.7956], ["O", 0.4691, 0.2314, 0.9429], ["O", 0.9934, 0.2003, 0.7439], ["O", 0.8651, 0.8848, 0.4628], ["O", 0.1344, 0.0911, 0.6344], ["O", 0.4218, 0.9128, 0.7121], ["O", 0.4981, 0.1407, 0.6821], ["Tm", 0.1118, 0.599, 0.7589], ["Tm", 0.365, 0.626, 0.5965], ["Tm", 0.6164, 0.8289, 0.8539], ["O", 0.0161, 0.2447, 0.566], ["O", 0.4657, 0.699, 0.8744], ["O", 0.7165, 0.6164, 0.6701], ["Tm", 0.083, 0.1773, 0.9], ["O", 0.0225, 0.7511, 0.9415], ["O", 0.2265, 0.7259, 0.8857], ["Tm", 0.3728, 0.8294, 0.9091], ["O", 0.7157, 0.0778, 0.9641], ["Tm", 0.1132, 0.6034, 0.913], ["O", 0.7348, 0.5267, 0.9567], ["O", 0.2142, 0.2074, 0.5063], ["O", 0.7295, 0.395, 0.8726], ["Tm", 0.5773, 0.112, 0.6196], ["O", 0.5453, 0.2079, 0.5555], ["O", 0.0295, 0.2378, 0.837], ["O", 0.5128, 0.0283, 0.777], ["O", 0.5224, 0.7494, 0.9496], ["O", 0.5176, 0.189, 0.8491], ["O", 0.1239, 0.4529, 0.5903], ["O", 0.2464, 0.01, 0.5591], ["O", 0.2499, 0.2305, 0.8762], ["O", 0.3665, 0.8873, 0.9776], ["O", 0.0351, 0.981, 0.8325], ["Tm", 0.1442, 0.9155, 0.6102], ["Tm", 0.5403, 0.5595, 0.6702], ["Tm", 0.1503, 0.2912, 0.719], ["O", 0.243, 0.6285, 0.6455], ["Tm", 0.5599, 0.6327, 0.7742], ["O", 0.7269, 0.7423, 0.501], ["Tm", 0.8256, 0.5543, 0.7159], ["O", 0.6889, 0.5635, 0.5775], ["O", 0.4762, 0.7161, 0.6437], ["O", 0.4762, 0.4769, 0.614], ["O", 0.9141, 0.4936, 0.6263], ["O", 0.2449, 0.317, 0.7752], ["La", 0.8339, 0.3094, 0.6412], ["Tm", 0.0962, 0.0968, 0.5391], ["Tm", 0.1067, 0.0817, 0.7841], ["Tm", 0.3533, 0.4587, 0.7486], ["Tm", 0.3731, 0.8806, 0.5438], ["Tm", 0.8502, 0.4183, 0.9235], ["O", 0.9895, 0.9566, 0.5729], ["O", 0.7728, 0.8125, 0.5952], ["O", 0.5099, 0.7841, 0.7991], ["O", 0.1852, 0.1016, 0.7211], ["Tm", 0.8171, 0.2351, 0.7429], ["O", 0.7222, 0.0887, 0.7437], ["Tm", 0.1532, 0.2673, 0.6182], ["Tm", 0.6576, 0.086, 0.8063], ["Tm", 0.8548, 0.2024, 0.5321], ["O", 0.9398, 0.7782, 0.8603]]}, "structure_after_r2scan": {"lattice_angstrom": [[11.814, 0.0, 0.0], [0.0, 11.814, 0.0], [0.0, 0.0, 32.521]], "sites_fractional": [["Ga", 0.9592, 0.9949, 0.4449], ["Ga", 0.2621, 0.2503, 0.4537], ["Ga", 0.9901, 0.4421, 0.4593], ["Ga", 0.2173, 0.7733, 0.4541], ["Ga", 0.4395, 0.9541, 0.452], ["Ga", 0.7613, 0.2761, 0.4492], ["Ga", 0.4722, 0.4501, 0.463], ["Ga", 0.7578, 0.7753, 0.4459], ["As", 0.1247, 0.3606, 0.4093], ["Sb", 0.3707, 0.1169, 0.4055], ["As", 0.1101, 0.8864, 0.4054], ["Sb", 0.361, 0.6179, 0.419], ["As", 0.6151, 0.379, 0.4103], ["Sb", 0.8596, 0.136, 0.3993], ["As", 0.6065, 0.8715, 0.4089], ["Sb", 0.8811, 0.6105, 0.4144], ["Ga", 0.0117, 0.2484, 0.3608], ["Ga", 0.2336, 0.998, 0.3608], ["Ga", 0.0041, 0.742, 0.3643], ["Ga", 0.24, 0.4991, 0.366], ["Ga", 0.512, 0.2479, 0.3634], ["Ga", 0.7278, 0.994, 0.3622], ["Ga", 0.4957, 0.7356, 0.3658], ["Ga", 0.7398, 0.5022, 0.3648], ["As", 0.125, 0.125, 0.3179], ["Sb", 0.375, 0.375, 0.3179], ["As", 0.125, 0.625, 0.3179], ["Sb", 0.375, 0.875, 0.3179], ["As", 0.625, 0.125, 0.3179], ["Sb", 0.875, 0.375, 0.3179], ["As", 0.625, 0.625, 0.3179], ["Sb", 0.875, 0.875, 0.3179], ["Ga", 0.0087, 0.0, 0.2724], ["Ga", 0.2413, 0.25, 0.2724], ["Ga", 0.0087, 0.5, 0.2724], ["Ga", 0.2413, 0.75, 0.2724], ["Ga", 0.5087, 0.0, 0.2724], ["Ga", 0.7413, 0.25, 0.2724], ["Ga", 0.5087, 0.5, 0.2724], ["Ga", 0.7413, 0.75, 0.2724], ["As", 0.125, 0.375, 0.227], ["Sb", 0.375, 0.125, 0.227], ["As", 0.125, 0.875, 0.227], ["Sb", 0.375, 0.625, 0.227], ["As", 0.625, 0.375, 0.227], ["Sb", 0.875, 0.125, 0.227], ["As", 0.625, 0.875, 0.227], ["Sb", 0.875, 0.625, 0.227], ["Ga", 0.0087, 0.25, 0.1816], ["Ga", 0.2413, 0.0, 0.1816], ["Ga", 0.0087, 0.75, 0.1816], ["Ga", 0.2413, 0.5, 0.1816], ["Ga", 0.5087, 0.25, 0.1816], ["Ga", 0.7413, 0.0, 0.1816], ["Ga", 0.5087, 0.75, 0.1816], ["Ga", 0.7413, 0.5, 0.1816], ["As", 0.125, 0.125, 0.1362], ["Sb", 0.375, 0.375, 0.1362], ["As", 0.125, 0.625, 0.1362], ["Sb", 0.375, 0.875, 0.1362], ["As", 0.625, 0.125, 0.1362], ["Sb", 0.875, 0.375, 0.1362], ["As", 0.625, 0.625, 0.1362], ["Sb", 0.875, 0.875, 0.1362], ["Ga", 0.0084, 0.0061, 0.0903], ["Ga", 0.2421, 0.2459, 0.0924], ["Ga", 0.0115, 0.5036, 0.0915], ["Ga", 0.2404, 0.7465, 0.0917], ["Ga", 0.511, 0.0034, 0.091], ["Ga", 0.7488, 0.243, 0.0879], ["Ga", 0.5151, 0.4992, 0.0897], ["Ga", 0.7415, 0.7473, 0.0904], ["As", 0.1368, 0.3805, 0.0505], ["Sb", 0.3822, 0.1354, 0.044], ["As", 0.1236, 0.8737, 0.0451], ["Sb", 0.3817, 0.6341, 0.0469], ["As", 0.6347, 0.374, 0.0424], ["Sb", 0.8984, 0.1349, 0.0399], ["As", 0.6273, 0.879, 0.0464], ["Sb", 0.8925, 0.6404, 0.0446], ["Ga", 0.0331, 0.2883, 0.9948], ["Ga", 0.2803, 0.9657, 0.0108], ["Ga", 0.9924, 0.7918, 0.9924], ["Ga", 0.2723, 0.4821, 0.0066], ["Ga", 0.4855, 0.286, 0.9961], ["Ga", 0.774, 0.9781, 0.0057], ["Ga", 0.4832, 0.7867, 0.0019], ["Ga", 0.7926, 0.4795, 0.0063], ["O", 0.6583, 0.9524, 0.6502], ["O", 0.7357, 0.8903, 0.8117], ["O", 0.9055, 0.3806, 0.9854], ["O", 0.4579, 0.4327, 0.8848], ["O", 0.3918, 0.4035, 0.9826], ["Tm", 0.8575, 0.2287, 0.8486], ["O", 0.7309, 0.248, 0.7999], ["O", 0.9298, 0.2397, 0.9081], ["O", 0.7152, 0.6394, 0.8702], ["O", 0.3054, 0.2928, 0.5808], ["O", 0.9724, 0.0689, 0.4949], ["Tm", 0.9607, 0.4411, 0.562], ["O", 0.7595, 0.0894, 0.868], ["Tm", 0.0178, 0.054, 0.6907], ["O", 0.81, 0.3797, 0.7073], ["O", 0.2164, 0.7368, 0.7398], ["Tm", 0.1029, 0.8633, 0.8818], ["O", 0.5584, 0.4653, 0.51], ["O", 0.2446, 0.7662, 0.5759], ["Tm", 0.8482, 0.705, 0.9124], ["O", 0.2725, 0.251, 0.6712], ["O", 0.0489, 0.3198, 0.6642], ["O", 0.3955, 0.1098, 0.6161], ["Tm", 0.8455, 0.9919, 0.9164], ["Tm", 0.3561, 0.07, 0.8524], ["O", 0.7392, 0.5777, 0.7688], ["Tm", 0.82, 0.6315, 0.613], ["O", 0.1093, 0.7532, 0.4946], ["O", 0.2705, 0.0006, 0.8025], ["O", 0.1379, 0.2566, 0.9545], ["O", 0.0052, 0.9361, 0.7453], ["O", 0.4962, 0.938, 0.8781], ["Tm", 0.4362, 0.2976, 0.6487], ["Tm", 0.913, 0.8527, 0.7996], ["O", 0.3536, 0.3597, 0.4789], ["La", 0.5763, 0.5661, 0.9203], ["Tm", 0.5944, 0.8169, 0.6106], ["Tm", 0.3114, 0.3493, 0.9214], ["O", 0.0718, 0.474, 0.5071], ["O", 0.297, 0.5527, 0.5389], ["O", 0.8682, 0.8767, 0.9763], ["Tm", 0.2328, 0.3894, 0.5326], ["Tm", 0.5779, 0.9998, 0.713], ["O", 0.8001, 0.3378, 0.5673], ["O", 0.4749, 0.3998, 0.699], ["O", 0.9614, 0.6932, 0.7696], ["O", 0.4904, 0.7272, 0.5593], ["O", 0.3444, 0.8461, 0.4765], ["Tm", 0.6108, 0.6293, 0.528], ["La", 0.5844, 0.0936, 0.9132], ["O", 0.0248, 0.9952, 0.9164], ["Tm", 0.8413, 0.9672, 0.6199], ["O", 0.1889, 0.4632, 0.7156], ["Tm", 0.6147, 0.3736, 0.5709], ["Tm", 0.3702, 0.1431, 0.5528], ["Tm", 0.1581, 0.3569, 0.8246], ["O", 0.9586, 0.6379, 0.5621], ["O", 0.7165, 0.1751, 0.4893], ["O", 0.208, 0.5029, 0.957], ["Tm", 0.3827, 0.882, 0.7728], ["O", 0.4888, 0.4716, 0.8007], ["O", 0.2204, 0.4582, 0.8764], ["O", 0.531, 0.9531, 0.575], ["O", 0.9827, 0.892, 0.6562], ["O", 0.0222, 0.4589, 0.7976], ["Tm", 0.0647, 0.7973, 0.7077], ["O", 0.2614, 0.9551, 0.8916], ["Tm", 0.5806, 0.3425, 0.8388], ["Tm", 0.3094, 0.0547, 0.6756], ["O", 0.454, 0.6146, 0.7227], ["Tm", 0.6223, 0.0594, 0.5254], ["Tm", 0.3565, 0.5627, 0.8493], ["Tm", 0.1414, 0.6414, 0.5428], ["Tm", 0.3346, 0.7362, 0.6875], ["La", 0.8751, 0.5731, 0.8236], ["O", 0.8665, 0.1152, 0.6607], ["O", 0.7474, 0.85, 0.9022], ["O", 0.7622, 0.0718, 0.5701], ["La", 0.9061, 0.8125, 0.5285], ["O", 0.8797, 0.3442, 0.4808], ["O", 0.0091, 0.6212, 0.694], ["O", 0.6273, 0.2788, 0.6284], ["O", 0.4559, 0.0208, 0.503], ["O", 0.9516, 0.5323, 0.8945], ["O", 0.2129, 0.8704, 0.6689], ["Tm", 0.1036, 0.5048, 0.6555], ["O", 0.258, 0.5298, 0.7961], ["O", 0.4777, 0.23, 0.9436], ["O", 0.9871, 0.1833, 0.7438], ["O", 0.8635, 0.8822, 0.4623], ["O", 0.1395, 0.0757, 0.6348], ["O", 0.4153, 0.9024, 0.7081], ["O", 0.4976, 0.1288, 0.6822], ["Tm", 0.1194, 0.5836, 0.7594], ["Tm", 0.3705, 0.6118, 0.5958], ["Tm", 0.6226, 0.8032, 0.8547], ["O", 0.0212, 0.2335, 0.5652], ["O", 0.4745, 0.6839, 0.8761], ["O", 0.7243, 0.6116, 0.6703], ["Tm", 0.0937, 0.1569, 0.9009], ["O", 0.029, 0.7362, 0.9407], ["O", 0.2358, 0.7107, 0.8847], ["Tm", 0.38, 0.8168, 0.9094], ["O", 0.7234, 0.0567, 0.9601], ["Tm", 0.1226, 0.5874, 0.9116], ["O", 0.7574, 0.5384, 0.9536], ["O", 0.2189, 0.1987, 0.5059], ["O", 0.7379, 0.3655, 0.8734], ["Tm", 0.5775, 0.0996, 0.6195], ["O", 0.5468, 0.1964, 0.5558], ["O", 0.0454, 0.2049, 0.8343], ["O", 0.5103, 0.0034, 0.7769], ["O", 0.5152, 0.7287, 0.9523], ["O", 0.5268, 0.1728, 0.8476], ["O", 0.1265, 0.4438, 0.5888], ["O", 0.2485, 0.997, 0.559], ["O", 0.2612, 0.2161, 0.8765], ["O", 0.3687, 0.8817, 0.9773], ["O", 0.034, 0.9523, 0.8303], ["Tm", 0.1406, 0.9033, 0.6104], ["Tm", 0.5491, 0.5461, 0.6695], ["Tm", 0.1476, 0.2773, 0.7199], ["O", 0.2517, 0.6125, 0.6458], ["Tm", 0.5645, 0.6176, 0.7734], ["O", 0.7242, 0.7393, 0.4998], ["Tm", 0.8402, 0.5556, 0.7155], ["O", 0.6925, 0.5561, 0.5778], ["O", 0.4797, 0.7031, 0.643], ["O", 0.4819, 0.4641, 0.6131], ["O", 0.9199, 0.4855, 0.6257], ["O", 0.2532, 0.299, 0.7741], ["La", 0.8365, 0.3032, 0.6418], ["Tm", 0.0988, 0.085, 0.5379], ["Tm", 0.1038, 0.0648, 0.7854], ["Tm", 0.3581, 0.4391, 0.7483], ["Tm", 0.3753, 0.8691, 0.5426], ["Tm", 0.8582, 0.4034, 0.9216], ["O", 0.9923, 0.9459, 0.5717], ["O", 0.7738, 0.8035, 0.5928], ["O", 0.5023, 0.7642, 0.7994], ["O", 0.1813, 0.0906, 0.7215], ["Tm", 0.8122, 0.2241, 0.7416], ["O", 0.7199, 0.0727, 0.7441], ["Tm", 0.1552, 0.2525, 0.6182], ["Tm", 0.658, 0.0612, 0.8063], ["Tm", 0.857, 0.1949, 0.5316], ["O", 0.9463, 0.748, 0.8576]]}, "definitions": "The barrier for holes is the channel's valence edge less the insulator's, and that for electrons is the insulator's conduction edge less the channel's. By our own rule, the glass's valence edge passes over one filled level for every 20 anions, which in oxides usually puts it 0.2 to 0.7 eV under the highest, and with nitrogen can put it further. Its conduction edge passes over up to as many empty levels that are spread over fewer than ten atoms.", "run_times": ["r²SCAN and HSE06 on the channel's crystal in our DFT code (8 atoms): 91 s on 16 vCPUs (AMD EPYC).", "melt, quench and vibrations of the glass with PET-MAD, 6 runs (100 atoms): 745 to 1,384 s each on 4 vCPUs (AMD EPYC, Intel Xeon).", "r²SCAN relaxation of the glass in our DFT code, 6 runs (100 atoms): 175 to 673 s each on 16 vCPUs (AMD EPYC, Intel Xeon).", "levels of the glass in our DFT code, once with HSE06 and twice with dielectric-dependent PBE0, 6 runs (100 atoms): 272 to 358 s each on 16 vCPUs (AMD EPYC, Intel Xeon).", "melt and quench of the insulator on the channel with PET-MAD, 10 runs (235 atoms): 714 to 1,458 s each on 16 vCPUs (AMD EPYC, Intel Xeon).", "r²SCAN relaxation of the stack in our DFT code, 10 runs (235 atoms): 340 to 862 s each on 16 vCPUs (AMD EPYC, Intel Xeon)."]}